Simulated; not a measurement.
{"defect": "interstitial O", "place": "3.2 Å into the amorphous ZrO₂ from interface 2, amorphous ZrO₂ over amorphous Al₂O₃", "stack": "amorphous ZrO₂ on amorphous Al₂O₃", "series": ["interstitial O in a stack of amorphous ZrO₂ on amorphous Al₂O₃, by its depth at interface 2, amorphous ZrO₂ over amorphous Al₂O₃"], "model": "The clean cell has 250 atoms and is 11.0 × 11.0 Å in the plane. It repeats 12 Å of amorphous ZrO₂ and 11 Å of amorphous Al₂O₃, with no vacuum. The periodic stack has 12 Å of amorphous ZrO₂ and 11 Å of amorphous Al₂O₃, with two abrupt interfaces and no hydrogen. Both glasses were melted and quenched together, with walls to keep their cations from mixing, on the learned potential NEP89, and then annealed on the learned potential PET-MAD, while a restraint kept the layers from polarising along the normal. This one was chosen from 8 that r²SCAN relaxed, by their energies, gaps, built-in fields and odd coordinations. It was made with Hf, of which Zr then replaced all. r²SCAN aged it by keeping whichever of 294 local disturbances lowered it, and relaxed its atoms and its period at a fixed area. The glass rearranged a little on that replacement, with atoms moving by up to 1.3 Å. It is one model of many possible local structures.", "method": "Plane-wave PAW DFT in our DFT code, with waves that fade out about a cutoff of 510 eV and end at 561, the one k-point (¼, ¼, ¼) and 0.01 eV of Gaussian smearing. The meta-GGA r²SCAN and the screened hybrid HSE06 each relaxed all the atoms, at a fixed lattice. The learned potential PET-MAD, which knows no charge, relaxed 78 starts near this site and proposed 32 forms. Rough neutral single points, and then the relaxed states' orbitals, suggested which charges could be stable with the Fermi level between about 0.0 and 5.3 eV on HSE06's scale below. No charge past ±4 was tried, nor past ±2 in a cell that differs from the clean one only by an O atom or an added H. r²SCAN relaxed the likeliest forms, and some that were built by rule, with the charge +2, +1, 0, −1 or −2. In each charge that it held, it also relaxed any new form among the lowest two that another learned potential found from those forms and 32 or more distortions. That search had two rounds, whose starts and forms are counted together, repeats included. The second had more and other distortions, and handed up to twice as many forms to r²SCAN. HSE06 relaxed the lowest of them and further starts, with the charge +2, +1, 0, −1 or −2. Each charge's lowest state was then solved again, in every functional, with a free spin and a search for lower electronic states. A charge counts only if it stays at the defect. Its periodic images are removed by this study's own solution of Komsa and Pasquarello's model, with a Gaussian charge and a fitted dipole between layers of calculated permittivity, lined up at the far atoms. As a check, HSE06 relaxed each state again in a cell of twice the area, without that search. A layer's band edges are calculated apart, in the same functional on a k-mesh, and lined up by the potential at its inner atoms. They are the bulk material's, and lack a thin layer's confinement, though a monolayer's are those of the lone sheet. A crystal's have r²SCAN's shift from spin–orbit coupling, which nothing else has, and a glass's lie in the tails of its bands. No energy has vibrations or temperature.", "known_errors": "Against 10 measured levels of dangling bonds at Si and SiC under SiO₂, HSE06 was 0.58 eV off on average (28% of the gap). That failed our check, as it did no better between like cases than predicting no change. On Si its +1/0 levels were on average 0.31 eV too low (28%), and its 0/−1 levels 0.13 eV too high (12%). On SiC those of a C adatom over a second-layer C, which may not be the measured centre, were 2.01 eV too high (62%). Against 46 measured levels of main-group defects in bulk crystals, placed in the middle of such stacks' channels, HSE06 gave a value for 43, and was 0.13 eV off on average (7% of the gap). That missed our marks, but beat predicting no change between like cases. Against 24 measured levels of transition metals placed likewise, HSE06 was 0.18 eV off on average (13% of the gap). That passed our check. Against 9 measured levels in insulators, which are less surely assigned, HSE06 gave a value for 7, and was 0.54 eV off on average (8% of the insulator's calculated gap), mostly too low. That missed our marks, but beat predicting no change between like cases. Against 36 measured valence offsets at insulators, HSE06 was 0.73 eV off on average (36% of their size), mostly too low. That missed our marks, but beat predicting no change between like cases. HSE06's isotropic hyperfine couplings were a median of 22% from 9 measured ones. That missed our marks, but beat predicting no change between like cases. A 4×4 k-mesh moved r²SCAN's formation energies of seven defects by up to 0.03 eV (about 1%) in a stack on Si that is 12 Å wide, and a Si vacancy's by 0.18 eV (about 5%) in one of 11 Å. The search for forms had one round unless the method says two, and it can miss a lower one, above all in a glass. After one round, a harder search put some charge over 0.1 eV lower in r²SCAN in 18 of 70 random defects, by 0.55 eV on average (19% of those formation energies) and up to 1.3. After two, a third round did so in 8 of 50 others, by 0.47 eV on average (23% of those formation energies) and up to 1.0. A state with fewer than two unpaired electrons had our DFT code's light search for lower electronic states, and its standard one lowered none of 180 such states. In 139 defects, VASP's r²SCAN levels on the same structures differed by 0.02 eV on average (0.8% of the first layer's HSE06 gap).", "notes": ["In charge +1 the atoms ended in different forms in HSE06 and r²SCAN, so part of their difference is one of structure.", "In HSE06's charge −1 the added atom has displaced one of the stack's own, which leaves O229 as the interstitial. ", "A level within about 1 eV of an edge of amorphous ZrO₂ may be that of a carrier which the glass traps by itself, beside the defect.", "In charge +2 it lies 2.0 Å into the amorphous ZrO₂ from interface 2, amorphous ZrO₂ over amorphous Al₂O₃.", "In charge −1 it lies 4.5 Å into the amorphous ZrO₂ from interface 2, amorphous ZrO₂ over amorphous Al₂O₃.", "In HSE06 the valence band of amorphous Al₂O₃ reaches into the gap of amorphous ZrO₂, to 0.38 eV, so a level or a Fermi level under that lies in that band."], "conventions": "Edges, levels and orbitals count from each functional's own valence edge of amorphous ZrO₂, where that layer comes nearest to the defect. A formation energy has the Fermi level there, and exchanges atoms with O₂ molecules. Atoms keep their numbers in the clean stack. The near atoms' places count from the defect's centre, with z across the layers. Each is at its periodic image nearest that, so a bond may cross the cell's edge. An IAO charge is an atom's charge in our DFT code's intrinsic atomic orbitals. A distortion includes any shift of whole layers against each other, which so small a cell can exaggerate.", "band_edges_eV": {"HSE06": {"amorphous ZrO₂": {"valence": 0.0, "conduction": 5.06}, "amorphous Al₂O₃": {"valence": 0.38, "conduction": 5.82}}, "HISS": {"amorphous ZrO₂": {"valence": 0.0, "conduction": 5.85}, "amorphous Al₂O₃": {"valence": 0.3, "conduction": 6.81}}, "TASK": {"amorphous ZrO₂": {"valence": 0.0, "conduction": 4.67}, "amorphous Al₂O₃": {"valence": 0.48, "conduction": 6.6}}, "r²SCAN": {"amorphous ZrO₂": {"valence": 0.0, "conduction": 3.99}, "amorphous Al₂O₃": {"valence": 0.52, "conduction": 4.9}}}, "lowest held charges as the Fermi level rises through the gap of amorphous ZrO₂": {"HSE06": ["+2", "+1", "0", "−2"], "HISS": ["+2", "+1", "0", "−2"], "TASK": ["+2", "0", "−2"], "r²SCAN": ["+2", "+1", "0", "−2"]}, "charge_transition_levels": [{"charges": "+2/+1", "eV": {"HSE06": 1.13, "HISS": 1.48, "TASK": 0.72, "r²SCAN": 0.3}, "against amorphous ZrO₂": {"in the gap": ["HSE06", "HISS", "TASK", "r²SCAN"]}, "in_HSE06": {"both_charges_can_be_the_lowest": true, "mass_weighted_distortion_angstrom_root_u": 11.0, "note": "The two charges differ in their bonds, so the distortion and any relaxation energy include that rebonding, which may have a barrier.", "from the edges of amorphous ZrO₂, eV": {"over_valence": 1.13, "under_conduction": 3.93}, "from the edges of amorphous Al₂O₃, eV": {"over_valence": 0.75, "under_conduction": 4.69}, "eV in a cell of twice the area": 1.22}}, {"charges": "+1/0", "eV": {"HSE06": 1.24, "HISS": 1.74, "TASK": 0.09, "r²SCAN": 0.5}, "against amorphous ZrO₂": {"in the gap": ["HSE06", "HISS", "TASK", "r²SCAN"]}, "in_HSE06": {"both_charges_can_be_the_lowest": true, "mass_weighted_distortion_angstrom_root_u": 22.6, "note": "The two charges differ in their bonds, so the distortion and any relaxation energy include that rebonding, which may have a barrier.", "from the edges of amorphous ZrO₂, eV": {"over_valence": 1.24, "under_conduction": 3.83}, "from the edges of amorphous Al₂O₃, eV": {"over_valence": 0.85, "under_conduction": 4.58}, "at the fixed atoms of charge +1": {"vertical_level_eV": 3.32, "relaxation_energy_eV": 2.08}, "eV in a cell of twice the area": 1.15}}, {"charges": "0/−1", "eV": {"HSE06": 2.02, "HISS": 2.48, "TASK": 1.18, "r²SCAN": 1.08}, "against amorphous ZrO₂": {"in the gap": ["HSE06", "HISS", "TASK", "r²SCAN"]}, "in_HSE06": {"both_charges_can_be_the_lowest": false, "mass_weighted_distortion_angstrom_root_u": 5.0, "note": "The two charges differ in their bonds, so the distortion and any relaxation energy include that rebonding, which may have a barrier.", "from the edges of amorphous ZrO₂, eV": {"over_valence": 2.02, "under_conduction": 3.05}, "from the edges of amorphous Al₂O₃, eV": {"over_valence": 1.63, "under_conduction": 3.81}, "eV in a cell of twice the area": 2.06}}, {"charges": "0/−2", "eV": {"HSE06": 1.8, "HISS": 2.28, "TASK": 1.1, "r²SCAN": 1.03}, "against amorphous ZrO₂": {"in the gap": ["HSE06", "HISS", "TASK", "r²SCAN"]}, "in_HSE06": {"both_charges_can_be_the_lowest": true, "mass_weighted_distortion_angstrom_root_u": 9.2, "note": "The two charges differ in their bonds, so the distortion and any relaxation energy include that rebonding, which may have a barrier.", "from the edges of amorphous ZrO₂, eV": {"over_valence": 1.8, "under_conduction": 3.27}, "from the edges of amorphous Al₂O₃, eV": {"over_valence": 1.41, "under_conduction": 4.02}, "eV in a cell of twice the area": 1.86}}, {"charges": "−1/−2", "eV": {"HSE06": 1.58, "HISS": 2.08, "TASK": 1.02, "r²SCAN": 0.98}, "against amorphous ZrO₂": {"in the gap": ["HSE06", "HISS", "TASK", "r²SCAN"]}, "in_HSE06": {"both_charges_can_be_the_lowest": false, "mass_weighted_distortion_angstrom_root_u": 6.1, "note": "The two charges differ in their bonds, so the distortion and any relaxation energy include that rebonding, which may have a barrier.", "from the edges of amorphous ZrO₂, eV": {"over_valence": 1.58, "under_conduction": 3.48}, "from the edges of amorphous Al₂O₃, eV": {"over_valence": 1.2, "under_conduction": 4.24}, "at the fixed atoms of charge −1": {"vertical_level_eV": 3.45, "relaxation_energy_eV": 1.87}, "at the fixed atoms of charge −2": {"vertical_level_eV": 0.08, "relaxation_energy_eV": 1.5}, "eV in a cell of twice the area": 1.67}}], "U = E(q+1) + E(q−1) − 2E(q), in eV, by q": {"+1": {"HSE06": 0.11, "HISS": 0.27, "TASK": -0.63, "r²SCAN": 0.2}, "0": {"HSE06": 0.78, "HISS": 0.74, "TASK": 1.09, "r²SCAN": 0.58}, "−1": {"HSE06": -0.44, "HISS": -0.41, "TASK": -0.17, "r²SCAN": -0.11}}, "charge_states": [{"charge": "+2", "formation_energy_eV": {"HSE06": -1.53, "HISS": -2.44, "r²SCAN": -0.12}, "in_HSE06": {"net_spin_moment_mu_B": 0, "atoms": [{"atom": "O251", "bonds_angstrom": {"O219": 1.395, "O109": 1.427}, "bond_angles_degrees": [111.2], "iao_charge": -0.02}, {"atom": "Zr7", "bonds_angstrom": {"O249": 2.023, "O84": 2.062, "O207": 2.111, "O102": 2.118, "O114": 2.236, "O193": 2.292, "O52": 2.482}, "iao_charge": 1.58, "iao_charge_in_the_clean_stack": 1.57}, {"atom": "O109", "bonds_angstrom": {"O251": 1.427, "Al170": 2.145, "Zr30": 2.329, "Zr18": 2.382}, "bond_angles_degrees": [91.4, 93.5, 101.8, 120.8, 122.0, 124.4], "iao_charge": -0.46, "iao_charge_in_the_clean_stack": -0.8}, {"atom": "Zr10", "bonds_angstrom": {"O70": 2.002, "O97": 2.011, "O87": 2.076, "O198": 2.081, "O42": 2.275, "O214": 2.349}, "iao_charge": 1.63, "iao_charge_in_the_clean_stack": 1.65}, {"atom": "O219", "bonds_angstrom": {"O251": 1.395, "Zr38": 2.245, "Zr3": 2.326}, "bond_angles_degrees": [107.6, 117.8, 122.2], "iao_charge": -0.43, "iao_charge_in_the_clean_stack": -0.8}, {"atom": "Zr38", "bonds_angstrom": {"O202": 1.972, "O214": 2.085, "O86": 2.115, "O189": 2.145, "O120": 2.196, "O219": 2.245}, "iao_charge": 1.68, "iao_charge_in_the_clean_stack": 1.65}, {"atom": "O46", "bonds_angstrom": {"Zr18": 2.002, "Zr3": 2.094, "Zr25": 2.097}, "bond_angles_degrees": [96.6, 112.6, 150.5], "iao_charge": -0.75, "iao_charge_in_the_clean_stack": -0.79}, {"atom": "O86", "bonds_angstrom": {"Zr38": 2.115, "Zr25": 2.164, "Zr3": 2.262, "Zr37": 2.515}, "bond_angles_degrees": [89.9, 90.8, 96.8, 114.8, 116.4, 142.8], "iao_charge": -0.82, "iao_charge_in_the_clean_stack": -0.86}], "new_bonds_angstrom": {"O109–Al170": 2.15, "O109–O251": 1.43, "O219–O251": 1.4}, "broken_bonds_angstrom": {"Zr7–O109": 3.14, "Zr10–O219": 2.95, "Zr38–O46": 3.32, "O86–Al161": 2.97}, "largest_move_of_a_host_atom_angstrom": {"within 5 Å": 0.86, "beyond": 0.39}, "localised_orbitals": [{"eV": -0.21, "spin": "both", "filling": 1.0, "share_on_the_near_atoms": 0.74, "largest_shares": {"O251": 0.34, "O109": 0.17, "O219": 0.14}}], "included_correction_for_periodic_images_eV": 0.2, "near_atoms_angstrom": {"O229": [0.19, 0.3, 0.42], "Zr35": [1.71, 0.54, -0.97], "Zr21": [-0.92, -0.8, 1.86], "Zr20": [-1.04, 2.01, 0.25], "O43": [-2.37, 0.58, 1.02], "O62": [0.29, -0.17, -2.66], "O84": [-0.29, -2.57, 1.05], "O199": [1.0, 2.48, -1.0], "O61": [-1.85, 1.69, -1.57], "O102": [-2.27, -1.78, -0.71], "Zr30": [-1.22, -1.4, -2.44], "O198": [2.61, -1.27, -1.57], "O99": [0.74, -1.35, 3.09], "O222": [3.33, 0.99, -0.06], "O251": [0.75, -3.26, -1.23], "O75": [0.0, 3.67, 1.15], "O114": [-2.8, -1.92, 1.82], "O70": [2.72, -2.56, 1.21], "Zr7": [-2.02, -3.52, 0.47], "O109": [-0.3, -3.52, -2.16], "Zr10": [3.87, -2.46, -0.42], "Zr25": [1.65, 3.28, -2.95], "O219": [1.7, -4.28, -1.25], "Zr3": [1.16, 4.71, -0.21], "O46": [0.22, 4.54, -2.07], "O52": [-0.93, -4.6, 2.42], "O207": [-0.96, -5.25, -0.11], "O202": [1.79, -3.31, -3.82], "O97": [5.05, -1.61, 0.97], "O193": [-3.05, -4.32, -1.41], "O42": [-5.0, -2.2, -1.18], "Al170": [0.11, -3.67, -4.27], "O86": [2.84, 4.61, -1.72], "O214": [4.02, -3.07, -2.68], "O249": [-3.36, -4.77, 1.31], "Zr18": [-1.56, 5.46, -2.12], "Zr38": [2.89, -4.77, -3.09], "O87": [4.62, -4.39, -0.59], "Zr37": [4.55, 4.65, 0.12], "O120": [1.72, 4.87, -4.35], "O189": [4.86, -5.32, -3.75]}}, "change of HSE06's formation energy in a cell of twice the area, eV": 0.0, "higher_forms_without_the_electronic_search": {"r²SCAN": [{"eV_higher": 0.31, "net_spin_moment_mu_B": 0, "new_bonds_angstrom": {"Zr7–O251": 2.58, "Zr18–O251": 2.46, "Zr30–O251": 2.17, "O84–O109": 1.46, "O109–O251": 1.44}, "broken_bonds_angstrom": {"Zr7–O109": 2.93, "Zr18–O109": 3.71}}]}}, {"charge": "+1", "formation_energy_eV": {"HSE06": -0.4, "HISS": -0.97, "r²SCAN": 0.18}, "in_HSE06": {"net_spin_moment_mu_B": 1, "atoms": [{"atom": "O251", "bonds_angstrom": {"O219": 1.28, "Zr3": 2.222, "Zr16": 2.733}, "bond_angles_degrees": [100.0, 121.8, 127.3], "iao_charge": -0.18}, {"atom": "O219", "bonds_angstrom": {"O251": 1.28, "Zr38": 2.264, "Zr10": 2.326}, "bond_angles_degrees": [107.5, 116.9, 126.4], "iao_charge": -0.2, "iao_charge_in_the_clean_stack": -0.8}, {"atom": "Zr3", "bonds_angstrom": {"O75": 2.023, "O46": 2.105, "O184": 2.122, "O175": 2.195, "O199": 2.203, "O251": 2.222, "O86": 2.323, "O207": 2.509}, "iao_charge": 1.55, "iao_charge_in_the_clean_stack": 1.58}, {"atom": "Zr6", "bonds_angstrom": {"O90": 1.989, "O57": 2.077, "O194": 2.098, "O213": 2.109, "O77": 2.124, "O43": 2.331}, "iao_charge": 1.58, "iao_charge_in_the_clean_stack": 1.59}, {"atom": "O234", "bonds_angstrom": {"Zr21": 2.006, "Zr14": 2.079, "Zr19": 2.589}, "bond_angles_degrees": [92.9, 104.2, 129.7], "iao_charge": -0.81, "iao_charge_in_the_clean_stack": -0.82}, {"atom": "Zr38", "bonds_angstrom": {"O202": 1.92, "O214": 2.085, "O86": 2.095, "O189": 2.151, "O120": 2.264, "O219": 2.264}, "iao_charge": 1.66, "iao_charge_in_the_clean_stack": 1.65}, {"atom": "O46", "bonds_angstrom": {"Zr18": 2.023, "Zr3": 2.105, "Zr25": 2.114}, "bond_angles_degrees": [95.5, 114.9, 146.8], "iao_charge": -0.76, "iao_charge_in_the_clean_stack": -0.79}, {"atom": "O86", "bonds_angstrom": {"Zr38": 2.095, "Zr25": 2.19, "Zr3": 2.323, "Zr37": 2.468}, "bond_angles_degrees": [87.5, 89.6, 96.3, 116.9, 121.6, 142.3], "iao_charge": -0.84, "iao_charge_in_the_clean_stack": -0.86}], "new_bonds_angstrom": {"Zr3–O251": 2.22, "Zr16–O251": 2.73, "Zr19–O234": 2.59, "O219–O251": 1.28}, "broken_bonds_angstrom": {"Zr3–O219": 3.09, "Zr6–O234": 2.93, "Zr38–O46": 3.2, "O86–Al161": 2.97, "Al144–O202": 2.5}, "largest_move_of_a_host_atom_angstrom": {"within 5 Å": 0.85, "beyond": 0.36}, "hirshfeld_spins": {"O251": 0.48, "O219": 0.41}, "hyperfine_couplings_MHz": [{"atom": "O251", "isotope": "O-17", "isotropic": -53.4, "principal_values": [-237.7, 36.6, 41.1]}, {"atom": "O219", "isotope": "O-17", "isotropic": -49.7, "principal_values": [-207.5, 27.0, 31.5]}, {"atom": "O175", "isotope": "O-17", "isotropic": -11.0, "principal_values": [-21.4, -5.9, -5.8]}, {"atom": "O202", "isotope": "O-17", "isotropic": -5.2, "principal_values": [-12.0, -1.8, -1.8]}], "localised_orbitals": [{"eV": 2.83, "spin": "down", "filling": 0.0, "share_on_the_near_atoms": 0.96, "largest_shares": {"O251": 0.43, "O219": 0.37}}], "included_correction_for_periodic_images_eV": 0.03, "near_atoms_angstrom": {"O229": [0.12, 0.25, 0.42], "Zr35": [1.61, 0.54, -1.01], "Zr20": [-1.14, 1.96, 0.36], "Zr21": [-0.94, -0.87, 1.93], "O62": [0.3, -0.2, -2.66], "O43": [-2.4, 0.58, 1.18], "O199": [1.01, 2.5, -1.03], "O84": [-0.37, -2.68, 1.12], "O61": [-1.87, 1.72, -1.5], "O102": [-2.43, -1.62, -0.67], "Zr30": [-1.2, -1.51, -2.39], "O198": [2.64, -1.19, -1.6], "O222": [3.26, 0.94, -0.1], "O99": [0.81, -1.43, 3.04], "O75": [-0.01, 3.57, 1.2], "O234": [-1.34, 0.01, 3.68], "O70": [2.74, -2.54, 1.22], "O194": [-1.79, 2.64, 2.57], "Zr16": [1.14, -3.55, 2.29], "O219": [2.16, -3.76, -1.21], "O251": [1.4, -4.29, -0.33], "Zr10": [3.87, -2.39, -0.44], "Zr3": [1.18, 4.51, -0.14], "O184": [2.95, 3.64, 0.66], "Zr25": [1.65, 3.32, -2.99], "Zr14": [-0.79, 1.89, 4.38], "Zr6": [-3.62, 1.65, 2.85], "O46": [0.32, 4.68, -2.05], "O57": [-4.94, 0.81, 1.48], "Zr19": [0.18, -1.62, 5.0], "O202": [1.62, -3.45, -3.78], "O207": [-1.06, -5.37, -0.03], "O86": [2.84, 4.67, -1.75], "O214": [4.01, -3.01, -2.84], "O213": [-2.86, 1.97, 4.79], "O77": [-4.39, 0.02, 3.97], "O175": [1.65, -5.47, 1.75], "Zr18": [-1.48, -5.42, -2.09], "Zr38": [2.89, -4.74, -3.12], "Zr37": [4.55, 4.7, 0.03], "O120": [1.71, 4.82, -4.42], "O90": [-5.16, 2.81, 3.35], "O189": [4.85, -5.29, -3.81]}}, "change of HSE06's formation energy in a cell of twice the area, eV": 0.09, "higher_forms_without_the_electronic_search": {"HSE06": [{"eV_higher": 0.15, "net_spin_moment_mu_B": 1, "new_bonds_angstrom": {"Zr18–O92": 2.27, "Zr22–O53": 2.54, "Zr36–O52": 2.3, "Zr37–O249": 2.48, "Zr40–O111": 2.25, "O109–O251": 1.31}, "broken_bonds_angstrom": {"Zr3–O207": 3.27, "Zr7–O52": 3.62, "Zr7–O109": 2.84, "Zr36–O184": 3.57, "Zr37–O86": 3.43, "Zr38–O46": 2.85, "Zr40–O50": 3.16}}], "r²SCAN": [{"eV_higher": 0.09, "net_spin_moment_mu_B": 1, "new_bonds_angstrom": {"Zr3–O251": 2.25, "Zr16–O251": 2.62, "Zr31–O99": 2.52, "Zr36–O52": 2.42, "O219–O251": 1.31}, "broken_bonds_angstrom": {"Zr3–O219": 3.09, "Zr7–O52": 3.5, "Zr16–O99": 2.85, "Zr36–O184": 3.21, "Zr38–O46": 3.17, "O86–Al161": 2.89}}, {"eV_higher": 0.15, "net_spin_moment_mu_B": 1, "new_bonds_angstrom": {"Zr7–O251": 2.78, "Zr18–O251": 2.35, "Zr30–O251": 2.16, "O109–O251": 1.34}, "broken_bonds_angstrom": {"Zr7–O109": 3.13, "Zr18–O109": 3.5}}, {"eV_higher": 0.24, "net_spin_moment_mu_B": 1, "new_bonds_angstrom": {"Zr10–O251": 2.32, "Zr16–O251": 2.59, "Zr31–O99": 2.48, "Zr36–O52": 2.32, "O219–O251": 1.31}, "broken_bonds_angstrom": {"Zr7–O52": 3.54, "Zr10–O219": 3.1, "Zr16–O99": 2.86, "Zr36–O184": 3.16, "Zr38–O46": 3.23, "O86–Al161": 2.77}}, {"eV_higher": 0.63, "net_spin_moment_mu_B": 1, "new_bonds_angstrom": {"Zr4–O234": 2.59, "Zr19–O215": 2.66, "Zr33–O53": 2.26, "Zr33–O77": 2.73, "Zr35–O251": 2.74, "O70–O251": 1.33}, "broken_bonds_angstrom": {"Zr7–O52": 3.01, "Zr33–O70": 3.2}}, {"eV_higher": 0.96, "net_spin_moment_mu_B": 1, "new_bonds_angstrom": {"Zr35–O251": 2.22, "Zr37–O219": 2.66, "Al144–O251": 1.9, "O198–O251": 1.35}, "broken_bonds_angstrom": {"Al144–O198": 2.85}}]}}, {"charge": "0", "formation_energy_eV": {"HSE06": 0.84, "HISS": 0.78, "r²SCAN": 0.68}, "in_HSE06": {"net_spin_moment_mu_B": 0, "atoms": [{"atom": "O251", "bonds_angstrom": {"O229": 1.468, "Zr35": 2.149, "Zr20": 2.313, "Zr21": 2.342}, "bond_angles_degrees": [65.9, 67.9, 91.7, 93.4, 100.3, 151.4], "iao_charge": -0.45}, {"atom": "Zr36", "bonds_angstrom": {"O47": 2.036, "O51": 2.047, "O89": 2.06, "O184": 2.122, "O175": 2.124, "O75": 2.252}, "iao_charge": 1.61, "iao_charge_in_the_clean_stack": 1.62}, {"atom": "O237", "bonds_angstrom": {"Zr29": 2.085, "Zr9": 2.231, "Zr14": 2.234}, "bond_angles_degrees": [100.8, 105.5, 139.6], "iao_charge": -0.86, "iao_charge_in_the_clean_stack": -0.89}, {"atom": "O86", "bonds_angstrom": {"Zr25": 2.132, "Zr38": 2.162, "Zr3": 2.335, "Zr37": 2.437}, "bond_angles_degrees": [89.9, 91.9, 93.7, 93.9, 112.4, 153.5], "iao_charge": -0.83, "iao_charge_in_the_clean_stack": -0.86}, {"atom": "Al161", "bonds_angstrom": {"O236": 1.799, "O101": 1.825, "O49": 1.835, "O173": 1.837, "O189": 1.902}, "iao_charge": 1.21, "iao_charge_in_the_clean_stack": 1.18}], "new_bonds_angstrom": {"Zr9–O237": 2.23, "Zr20–O251": 2.31, "Zr21–O251": 2.34, "Zr35–O251": 2.15, "O229–O251": 1.47}, "broken_bonds_angstrom": {"Zr36–O237": 3.22, "O86–Al161": 2.71}, "largest_move_of_a_host_atom_angstrom": {"within 5 Å": 0.97, "beyond": 0.7}, "included_correction_for_periodic_images_eV": -0.02, "near_atoms_angstrom": {"O251": [0.0, 0.0, 0.0], "O229": [0.41, 0.75, 1.19], "Zr35": [1.75, 0.55, -1.12], "Zr20": [-1.03, 2.06, 0.21], "Zr21": [-1.03, -0.79, 1.95], "O43": [-2.34, 0.66, 1.04], "O62": [0.29, -0.21, -2.72], "O199": [0.89, 2.45, -1.11], "O84": [-0.4, -2.62, 1.13], "O61": [-1.93, 1.66, -1.61], "O102": [-2.45, -1.68, -0.64], "Zr30": [-1.23, -1.47, -2.4], "O198": [2.55, -1.33, -1.58], "O99": [0.69, -1.36, 3.12], "O222": [3.35, 1.02, -0.16], "O70": [2.61, -2.54, 1.27], "O75": [0.12, 3.72, 1.13], "O51": [0.94, 2.25, 3.38], "Zr25": [1.68, 3.28, -3.01], "O184": [2.88, 3.8, 0.74], "Zr14": [-0.86, 2.1, 4.42], "Zr36": [1.83, 3.91, 2.58], "Zr3": [1.31, 4.9, -0.26], "O89": [3.39, 2.6, 2.91], "O86": [3.02, 4.38, -1.76], "O175": [1.66, -5.21, 1.61], "Zr38": [2.79, -4.79, -2.88], "O101": [3.69, 3.12, -4.0], "O237": [-0.48, 4.27, 4.79], "O49": [-5.46, 2.09, -2.71], "Zr37": [4.65, 4.58, 0.04], "Zr9": [-1.47, -4.75, 4.49], "O47": [2.73, 4.78, 4.18], "O236": [-5.02, 4.45, -1.75], "Al161": [5.21, 3.81, -3.25], "O173": [-4.96, 3.67, -4.88], "Zr29": [0.07, 4.24, 6.8], "O189": [4.82, -5.38, -3.71]}}, "change of HSE06's formation energy in a cell of twice the area, eV": 0.0, "higher_forms_without_the_electronic_search": {"r²SCAN": [{"eV_higher": 0.23, "net_spin_moment_mu_B": 0, "new_bonds_angstrom": {"Zr7–O251": 2.3, "Zr18–O92": 2.37, "Zr22–O53": 2.54, "Zr30–O251": 2.16, "Zr31–O99": 2.46, "Zr36–O52": 2.31, "Zr40–O111": 2.38, "O109–Al170": 2.27, "O109–O251": 1.47}, "broken_bonds_angstrom": {"Zr3–O207": 3.08, "Zr7–O52": 3.56, "Zr7–O109": 2.88, "Zr16–O99": 2.93, "Zr36–O184": 3.53, "Zr37–O86": 3.32, "Zr38–O46": 2.83, "Zr40–O50": 3.03}}, {"eV_higher": 0.34, "net_spin_moment_mu_B": 0, "new_bonds_angstrom": {"Zr10–O251": 2.24, "Zr35–O251": 2.23, "O198–O251": 1.48}}, {"eV_higher": 0.37, "net_spin_moment_mu_B": 0, "new_bonds_angstrom": {"Zr18–O251": 2.19, "Zr30–O251": 2.13, "O109–O251": 1.46, "Al170–O251": 2.11}, "broken_bonds_angstrom": {"Zr18–O109": 3.1}}, {"eV_higher": 0.6, "net_spin_moment_mu_B": 0, "new_bonds_angstrom": {"Zr30–O251": 2.1, "O109–O251": 1.47}}, {"eV_higher": 0.63, "net_spin_moment_mu_B": 0, "new_bonds_angstrom": {"Zr7–O251": 2.31, "Zr9–O237": 2.3, "Zr18–O251": 2.26, "Zr30–O251": 2.11, "O109–O251": 1.47}, "broken_bonds_angstrom": {"Zr7–O109": 3.15, "Zr18–O109": 3.53, "Zr36–O237": 3.03, "O86–Al161": 2.62}}, {"eV_higher": 1.78, "net_spin_moment_mu_B": 2, "new_bonds_angstrom": {"Zr3–O251": 2.06, "Zr16–O251": 2.16, "Zr37–O219": 2.44}, "broken_bonds_angstrom": {"Zr3–O86": 3.21, "Zr3–O199": 3.11, "Zr7–O52": 3.09, "Zr7–O114": 2.9, "Zr28–O184": 2.88}}]}}, {"charge": "−1", "formation_energy_eV": {"HSE06": 2.85, "HISS": 3.26, "r²SCAN": 1.77}, "in_HSE06": {"net_spin_moment_mu_B": 1, "atoms": [{"atom": "O251", "bonds_angstrom": {"Zr35": 2.075, "Zr21": 2.347, "Zr20": 2.4, "Zr30": 2.402}, "bond_angles_degrees": [84.9, 93.3, 102.1, 120.4, 120.6, 131.6], "iao_charge": -0.73}, {"atom": "O229", "bonds_angstrom": {"Zr20": 2.13, "Zr21": 2.166}, "bond_angles_degrees": [96.4], "iao_charge": -0.54, "iao_charge_in_the_clean_stack": -0.81}, {"atom": "Zr28", "bonds_angstrom": {"O222": 1.929, "O57": 2.022, "O58": 2.066, "O89": 2.083, "O79": 2.113, "O184": 2.728}, "iao_charge": 1.6, "iao_charge_in_the_clean_stack": 1.62}, {"atom": "O90", "bonds_angstrom": {"Zr40": 1.965, "Zr6": 2.076}, "bond_angles_degrees": [161.9], "iao_charge": -0.78, "iao_charge_in_the_clean_stack": -0.81}, {"atom": "Zr36", "bonds_angstrom": {"O47": 2.031, "O51": 2.031, "O89": 2.075, "O184": 2.108, "O175": 2.12, "O75": 2.266}, "iao_charge": 1.6, "iao_charge_in_the_clean_stack": 1.62}, {"atom": "O237", "bonds_angstrom": {"Zr29": 2.075, "Zr9": 2.207, "Zr14": 2.274}, "bond_angles_degrees": [100.8, 106.2, 139.7], "iao_charge": -0.86, "iao_charge_in_the_clean_stack": -0.89}, {"atom": "O86", "bonds_angstrom": {"Zr25": 2.134, "Zr38": 2.162, "Zr3": 2.333, "Zr37": 2.433}, "bond_angles_degrees": [90.2, 92.1, 93.6, 93.9, 113.1, 152.7], "iao_charge": -0.83, "iao_charge_in_the_clean_stack": -0.86}, {"atom": "Al161", "bonds_angstrom": {"O236": 1.798, "O101": 1.82, "O49": 1.835, "O173": 1.841, "O189": 1.903}, "iao_charge": 1.21, "iao_charge_in_the_clean_stack": 1.18}], "new_bonds_angstrom": {"Zr9–O237": 2.21, "Zr20–O251": 2.4, "Zr21–O251": 2.35, "Zr30–O251": 2.4, "Zr35–O251": 2.08}, "broken_bonds_angstrom": {"Zr28–O90": 2.9, "Zr36–O237": 3.25, "O86–Al161": 2.74}, "largest_move_of_a_host_atom_angstrom": {"within 5 Å": 1.09, "beyond": 0.72}, "hirshfeld_spins": {"O229": 0.66, "O251": 0.27}, "hyperfine_couplings_MHz": [{"atom": "O229", "isotope": "O-17", "isotropic": -45.1, "principal_values": [-273.2, 67.8, 70.1]}, {"atom": "O251", "isotope": "O-17", "isotropic": -78.4, "principal_values": [-172.2, -32.1, -30.8]}, {"atom": "Zr30", "isotope": "Zr-91", "isotropic": -19.5, "principal_values": [-26.3, -16.2, -15.9]}, {"atom": "O51", "isotope": "O-17", "isotropic": -12.7, "principal_values": [-24.4, -6.9, -6.9]}], "localised_orbitals": [{"eV": 3.26, "spin": "down", "filling": 0.0, "share_on_the_near_atoms": 0.91, "largest_shares": {"O229": 0.57, "O251": 0.24}}], "included_correction_for_periodic_images_eV": 0.01, "near_atoms_angstrom": {"O251": [-0.27, -0.21, -0.37], "O229": [0.41, 0.87, 1.28], "Zr35": [1.55, 0.45, -1.12], "Zr21": [-0.95, -0.74, 1.81], "Zr20": [-1.0, 2.01, 0.17], "O43": [-2.4, 0.67, 1.01], "O199": [0.82, 2.41, -1.14], "O62": [0.32, -0.19, -2.84], "O84": [-0.4, -2.62, 1.11], "Zr30": [-1.19, -1.38, -2.25], "O61": [-1.97, 1.71, -1.66], "O102": [-2.57, -1.74, -0.63], "O198": [2.51, -1.37, -1.6], "O222": [3.23, 0.95, -0.2], "O99": [0.68, -1.39, 3.1], "O70": [2.6, -2.56, 1.27], "O75": [0.11, 3.71, 1.12], "O58": [3.36, 0.06, 2.45], "O51": [0.96, 2.28, 3.42], "Zr6": [-3.44, 1.44, 2.82], "Zr25": [1.69, 3.26, -2.98], "Zr28": [4.29, 1.52, 1.31], "O184": [2.86, 3.77, 0.73], "Zr14": [-0.86, 2.07, 4.4], "Zr36": [1.85, 3.89, 2.57], "Zr3": [1.29, 4.91, -0.25], "O89": [3.42, 2.57, 2.88], "O57": [-4.93, 0.59, 1.57], "O86": [3.01, 4.37, -1.74], "O175": [1.66, -5.22, 1.61], "O79": [-5.43, 2.78, 0.21], "Zr38": [2.78, -4.8, -2.87], "O101": [3.71, 3.12, -3.97], "O49": [-5.45, 2.08, -2.7], "O237": [-0.49, 4.28, 4.8], "Zr37": [4.64, 4.57, 0.06], "O90": [-5.03, 2.65, 3.38], "Zr9": [-1.48, -4.77, 4.48], "O47": [2.73, 4.77, 4.17], "O236": [-5.02, 4.43, -1.73], "Al161": [5.23, 3.8, -3.23], "Zr40": [4.62, 3.58, 4.47], "O173": [-4.94, 3.66, -4.87], "Zr29": [0.07, 4.23, 6.79], "O189": [4.84, -5.39, -3.7]}}, "change of HSE06's formation energy in a cell of twice the area, eV": 0.05, "higher_forms_without_the_electronic_search": {"r²SCAN": [{"eV_higher": 0.98, "net_spin_moment_mu_B": 1, "new_bonds_angstrom": {"Zr3–O251": 2.01, "Zr6–O114": 2.77, "Zr7–O251": 2.15, "Zr16–O251": 2.07, "Zr31–O99": 2.57, "Zr37–O219": 2.47}, "broken_bonds_angstrom": {"Zr3–O86": 3.31, "Zr3–O199": 3.23, "Zr7–O114": 3.44, "Zr20–O194": 2.88, "Zr28–O184": 3.0}}, {"eV_higher": 1.09, "net_spin_moment_mu_B": 1, "new_bonds_angstrom": {"Zr3–O251": 2.08, "Zr16–O251": 2.16, "Zr37–O219": 2.43}, "broken_bonds_angstrom": {"Zr3–O86": 3.18, "Zr3–O199": 2.97, "Zr7–O52": 3.26, "Zr7–O114": 2.92, "Zr36–O184": 2.94}}]}}, {"charge": "−2", "formation_energy_eV": {"HSE06": 4.43, "HISS": 5.34, "r²SCAN": 2.74}, "in_HSE06": {"net_spin_moment_mu_B": 0, "atoms": [{"atom": "O251", "bonds_angstrom": {"Zr35": 2.04, "Zr30": 2.066, "Zr21": 2.289}, "bond_angles_degrees": [109.1, 112.8, 136.3], "iao_charge": -0.8}, {"atom": "Zr3", "bonds_angstrom": {"O46": 2.057, "O219": 2.071, "O175": 2.086, "O75": 2.193, "O184": 2.198, "O86": 2.25, "O207": 2.336}, "iao_charge": 1.57, "iao_charge_in_the_clean_stack": 1.58}, {"atom": "O199", "bonds_angstrom": {"Zr35": 2.057, "Zr25": 2.176, "Zr20": 2.21}, "bond_angles_degrees": [96.4, 110.9, 148.4], "iao_charge": -0.81, "iao_charge_in_the_clean_stack": -0.86}, {"atom": "Zr7", "bonds_angstrom": {"O102": 2.021, "O84": 2.026, "O249": 2.039, "O207": 2.102, "O193": 2.241, "O109": 2.262, "O114": 2.744}, "iao_charge": 1.55, "iao_charge_in_the_clean_stack": 1.57}, {"atom": "O52", "bonds_angstrom": {"Zr9": 2.031, "Zr5": 2.055, "Zr16": 2.218}, "bond_angles_degrees": [104.1, 111.1, 144.7], "iao_charge": -0.78, "iao_charge_in_the_clean_stack": -0.8}, {"atom": "Zr28", "bonds_angstrom": {"O222": 1.9, "O57": 2.043, "O58": 2.068, "O89": 2.105, "O79": 2.106, "O184": 2.78}, "iao_charge": 1.59, "iao_charge_in_the_clean_stack": 1.62}, {"atom": "O90", "bonds_angstrom": {"Zr40": 1.931, "Zr6": 2.12}, "bond_angles_degrees": [166.7], "iao_charge": -0.77, "iao_charge_in_the_clean_stack": -0.81}, {"atom": "Zr36", "bonds_angstrom": {"O51": 2.027, "O47": 2.036, "O89": 2.086, "O184": 2.094, "O175": 2.129, "O75": 2.242}, "iao_charge": 1.6, "iao_charge_in_the_clean_stack": 1.62}], "new_bonds_angstrom": {"Zr9–O237": 2.19, "Zr21–O251": 2.29, "Zr30–O251": 2.07, "Zr35–O251": 2.04}, "broken_bonds_angstrom": {"Zr3–O199": 2.95, "Zr7–O52": 3.17, "Zr28–O90": 3.04, "Zr36–O237": 3.34, "Zr38–O46": 2.98, "O86–Al161": 2.86}, "largest_move_of_a_host_atom_angstrom": {"within 5 Å": 0.91, "beyond": 0.77}, "localised_orbitals": [{"eV": 0.35, "spin": "both", "filling": 1.0, "share_on_the_near_atoms": 0.76, "largest_shares": {"O251": 0.31, "O229": 0.28, "O109": 0.05}}], "included_correction_for_periodic_images_eV": 0.12, "near_atoms_angstrom": {"O251": [-0.25, -0.81, -0.51], "O229": [0.4, 0.86, 1.07], "Zr35": [1.37, 0.32, -0.99], "Zr21": [-0.81, -0.67, 1.7], "Zr20": [-0.95, 2.13, 0.22], "O43": [-2.33, 0.7, 0.96], "O199": [0.76, 2.28, -1.17], "O62": [0.29, -0.17, -2.87], "Zr30": [-1.18, -1.43, -2.25], "O84": [-0.48, -2.68, 1.24], "O61": [-1.94, 1.73, -1.61], "O222": [3.17, 0.88, -0.19], "O198": [2.52, -1.37, -1.62], "O102": [-2.72, -1.8, -0.73], "O99": [0.75, -1.35, 3.1], "O70": [2.58, -2.53, 1.27], "O114": [-2.95, -1.66, 2.0], "O75": [0.14, 3.79, 1.1], "O109": [-0.94, -3.39, -1.83], "Zr7": [-2.01, -3.46, 0.16], "O58": [3.37, 0.07, 2.46], "O51": [0.99, 2.35, 3.45], "Zr16": [1.01, -3.46, 2.4], "Zr6": [-3.38, 1.42, 2.77], "Zr25": [1.65, 3.21, -2.93], "Zr28": [4.26, 1.49, 1.24], "O184": [2.85, 3.82, 0.69], "O219": [2.14, -4.23, -1.04], "Zr36": [1.86, 3.93, 2.53], "O46": [0.36, 4.7, -2.08], "O89": [3.44, 2.6, 2.82], "O57": [-4.91, 0.64, 1.55], "Zr3": [1.3, 5.04, -0.28], "O207": [-0.92, -5.24, -0.07], "Zr5": [-1.83, 4.71, 1.7], "O86": [2.9, 4.43, -1.74], "O52": [-0.66, -4.89, 2.65], "O175": [1.71, -5.16, 1.6], "O193": [-3.21, -4.56, -1.37], "O249": [-3.22, -4.59, 1.35], "O79": [-5.46, 2.79, 0.18], "O90": [-4.98, 2.65, 3.42], "Zr9": [-1.47, -4.76, 4.51], "O47": [2.74, 4.79, 4.15], "Zr40": [4.65, 3.59, 4.4]}}, "change of HSE06's formation energy in a cell of twice the area, eV": 0.14, "higher_forms_without_the_electronic_search": {"HSE06": [{"eV_higher": 0.26, "net_spin_moment_mu_B": 0, "new_bonds_angstrom": {"Zr9–O237": 2.17, "Zr18–O227": 2.26, "Zr20–O251": 2.38, "Zr30–O61": 2.53, "Zr30–O251": 2.06, "Zr35–O58": 2.5, "Zr35–O70": 2.18, "Zr35–O251": 2.05, "O62–Al121": 1.85, "O109–Al170": 1.94}, "broken_bonds_angstrom": {"Zr7–O52": 3.26, "Zr7–O114": 3.41, "Zr18–O109": 3.14, "Zr20–O194": 2.97, "Zr35–O62": 4.48, "Zr35–O91": 4.02, "Zr35–O199": 3.8, "Zr36–O237": 3.35, "O86–Al161": 2.76, "Al167–O227": 3.23}}], "r²SCAN": [{"eV_higher": 0.09, "net_spin_moment_mu_B": 0, "new_bonds_angstrom": {"Zr9–O237": 2.16, "Zr18–O227": 2.28, "Zr20–O251": 2.37, "Zr21–O250": 2.83, "Zr30–O61": 2.53, "Zr30–O251": 2.07, "Zr35–O58": 2.45, "Zr35–O70": 2.19, "Zr35–O251": 2.05, "O62–Al121": 1.85, "O109–Al170": 1.94}, "broken_bonds_angstrom": {"Zr7–O52": 3.26, "Zr7–O114": 3.39, "Zr18–O109": 3.12, "Zr20–O194": 2.94, "Zr35–O62": 4.48, "Zr35–O91": 4.02, "Zr35–O199": 3.81, "Zr36–O237": 3.36, "O86–Al161": 2.74, "Al167–O227": 3.22}}, {"eV_higher": 0.64, "net_spin_moment_mu_B": 0, "new_bonds_angstrom": {"Zr3–O251": 2.03, "Zr7–O251": 2.14, "Zr16–O251": 2.06, "Zr31–O99": 2.58, "Zr37–O219": 2.48}, "broken_bonds_angstrom": {"Zr3–O86": 3.31, "Zr3–O199": 3.17, "Zr7–O114": 3.41}}, {"eV_higher": 6.15, "net_spin_moment_mu_B": 0, "new_bonds_angstrom": {"Zr3–O251": 2.2, "Zr16–O251": 2.35, "Zr31–O99": 2.43, "Zr36–O52": 2.41, "O219–O251": 1.46}, "broken_bonds_angstrom": {"Zr7–O52": 3.54, "Zr16–O99": 2.98, "Zr20–O194": 3.05, "Zr36–O184": 3.22}}]}}], "to_add_to_HSE06's_formation_energies_eV": {"with O from amorphous ZrO₂ that is in equilibrium with the element Zr": 5.16}, "agreement_of_the_functionals": {"formation_energies_of_one_sign": "4 of 5"}, "run_times": ["r²SCAN relaxation in our DFT code, 46 runs (250 to 251 atoms): 46 to 1,348 s each on 16 vCPUs (AMD EPYC, AMD EPYC 9755, Intel Xeon, Intel Xeon 6975P-C).", "search of the defect's forms with the learned potential PET-MAD, 2 runs (251 atoms): 336 to 649 s each on 16 vCPUs (AMD EPYC, Intel Xeon).", "r²SCAN single point with a search for lower states in our DFT code, 8 runs (250 to 251 atoms): 138 to 575 s each on 16 vCPUs (AMD EPYC, Intel Xeon, Intel Xeon 6975P-C).", "r²SCAN rough single points on the proposed forms in our DFT code, 8 runs (251 atoms): 76 to 306 s each on 16 vCPUs (AMD EPYC, Intel Xeon).", "relaxations with a learned potential, and not DFT, 10 runs (251 atoms): 10 to 22 s each on one shared H100.", "HSE06 relaxation in our DFT code, 8 runs (250 to 251 atoms): 357 to 2,403 s each on 16 vCPUs (AMD EPYC, Intel Xeon).", "HSE06 single point with a search for lower states in our DFT code, 6 runs (250 to 251 atoms): 613 to 2,428 s each on 32 vCPUs (AMD EPYC, Intel Xeon).", "HISS single point with a search for lower states in our DFT code, 5 runs (251 atoms): 51 to 71 s each on one H100.", "HISS single point with a search for lower states in our DFT code (250 atoms): 638 s on 32 vCPUs (AMD EPYC).", "TASK single point with a search for lower states in our DFT code, 5 runs (251 atoms): 13 to 24 s each on one H100.", "TASK single point with a search for lower states in our DFT code (250 atoms): 159 s on 16 vCPUs (AMD EPYC).", "HSE06 single point with a search for lower states in our DFT code, 3 runs (251 atoms): 38 to 85 s each on one H100.", "r²SCAN relaxation in our DFT code (250 atoms): 13 s on one H100.", "HSE06 relaxation in our DFT code, 6 runs (500 to 501 atoms): 23 to 99 s each on one H100."]}